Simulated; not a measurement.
{"series": "Loss of H from MH3(CF3) as a radical, in the gas", "what_changes": "the central atom, M", "about": "These values are gathered from the members' own records, and the series may have further members that aren't given here. A pair of members is compared in the methods that have both. The methods disagree on it if two put it in opposite orders, each by more than any stated margin, and it's otherwise too close to tell if one is within that margin. Signs are counted likewise. A percentage is null where the mean size is within the margin. Agreement between methods doesn't show that they're right.", "quantities": [{"quantity": "the reaction's enthalpy at 298 K, in kJ/mol", "methods_and_checks": ["Single points, in Gaussian bases, on PBE0-D3(BJ) structures, with shared vibrational and spin–orbit terms. CCSD(T) is in a triple-zeta basis, with MP2's correction to quadruple zeta. A member may never have been made. The check that follows covers only the members that are marked as within it. On 36 measured main-group bond enthalpies (nearly all to H, halogens or alkyls, and none of them to Ga or In), ωB97M-V is off by a mean of 10 kJ/mol (3.1%), and passes the marks that were set beforehand."], "members": [{"member": "SiH3(CF3)", "note": "It's within the check.", "ωB97M-V": 392.0, "PBE0-D3(BJ)": 369.7, "r²SCAN-D4": 370.6, "ωB97M(2)": 391.6, "CCSD(T)": 389.8}, {"member": "GeH3(CF3)", "note": "It's within the check.", "ωB97M-V": 354.5, "PBE0-D3(BJ)": 344.6, "r²SCAN-D4": 346.3, "ωB97M(2)": 360.2, "CCSD(T)": 361.4}, {"member": "SnH3(CF3)", "note": "It's within the check.", "ωB97M-V": 317.9, "PBE0-D3(BJ)": 306.8, "r²SCAN-D4": 306.4, "ωB97M(2)": 320.7, "CCSD(T)": 321.1}], "agreement": {"margin": 4.0, "all methods": {"on_each_member's_sign": {"agree": 3, "disagree": 0}, "on_each_pair's_order": {"agree": 3, "disagree": 0}}, "PBE0-D3(BJ) against ωB97M-V": {"on_each_member's_sign": {"agree": 3, "disagree": 0}, "on_each_pair's_order": {"agree": 3, "disagree": 0}, "mean_difference": -14.4, "mean_absolute_difference_as_percent_of_the_mean_size": 4.1, "mean_absolute_difference_in_changes_between_members_as_percent_of_their_mean_size": 16.7}, "r²SCAN-D4 against ωB97M-V": {"on_each_member's_sign": {"agree": 3, "disagree": 0}, "on_each_pair's_order": {"agree": 3, "disagree": 0}, "mean_difference": -13.7, "mean_absolute_difference_as_percent_of_the_mean_size": 3.9, "mean_absolute_difference_in_changes_between_members_as_percent_of_their_mean_size": 17.8}, "ωB97M(2) against ωB97M-V": {"on_each_member's_sign": {"agree": 3, "disagree": 0}, "on_each_pair's_order": {"agree": 3, "disagree": 0}, "mean_difference": 2.7, "mean_absolute_difference_as_percent_of_the_mean_size": 0.8, "mean_absolute_difference_in_changes_between_members_as_percent_of_their_mean_size": 8.2}, "CCSD(T) against ωB97M-V": {"on_each_member's_sign": {"agree": 3, "disagree": 0}, "on_each_pair's_order": {"agree": 3, "disagree": 0}, "mean_difference": 2.63, "mean_absolute_difference_as_percent_of_the_mean_size": 1.2, "mean_absolute_difference_in_changes_between_members_as_percent_of_their_mean_size": 12.3}}}, {"quantity": "the length of the bond that breaks, in Å", "methods_and_checks": ["Relaxed in PBE0-D3(BJ), in the DFT code. On 33 measured gas-phase bond lengths, PBE0-D3(BJ) is off by a mean of 0.009 Å (0.5%), and passes the marks that were set beforehand."], "members": [{"member": "SiH3(CF3)", "PBE0-D3(BJ)": 1.479}, {"member": "GeH3(CF3)", "PBE0-D3(BJ)": 1.521}, {"member": "SnH3(CF3)", "PBE0-D3(BJ)": 1.701}]}]}